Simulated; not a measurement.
{"formula": "K2ThF6", "space_group": "P-62m", "property": "Seebeck coefficient against doping and temperature", "of": {"carriers": "electrons"}, "method": {"name": "Boltzmann equation at a constant relaxation time, on HSE06's bands with spin–orbit coupling, as our own script fitted them to its levels and r²SCAN's", "program": "The DFT code and BoltzTraP2 26.3.1", "known_error": "In our only tests with gaps over 1 eV in r²SCAN, on three oxides and TiCoSb, whose gaps reach 2.2 eV, it fell short of all 14 measured coefficients, typically by a third."}, "notes": ["BoltzTraP2 interpolated the bands from 52 k-points that symmetry leaves distinct, and misses further points near the edges by about 2 meV.", "Each mass is that of one parabolic band with as many electrons and the same conductivity or Seebeck coefficient.", "The values without an axis are for grains of all orientations side by side.", "While one sign of carrier conducts, the coefficient depends on how the relaxation time changes with energy, and not on its length. The second set of values has scattering in proportion to the density of states, which in doped crystals missed measurements by more, nearly always falling short, and sometimes had the wrong sign.", "The highest power factor is sought among the dopings of 10¹⁷ to 10²¹ per cm³ that give the coefficient the carriers' own sign, and leave the Fermi level within 0.5 eV of the gap.", "Doping only moves the Fermi level in the static crystal's bands, which is crude at 10²¹ per cm³. Phonon drag and polarons are left out, and whether the crystal can be so doped or so heated isn't calculated.", "The remaining notes are on the crystal's structure and ground state.", "The gap of a halide in r²SCAN is typically 25 to 35% too narrow, by our tests."], "caution": "Some of these results are doubtful; see the notes after them.", "values": {"net_doping_per_cm3": [1e+18, 1e+19, 1e+20, 1e+21], "seebeck_coefficient_microvolt_per_K": {"300 K": [-504, -308, -133, -26], "600 K": [-602, -404, -214, -60], "900 K": [-669, -471, -276, -99]}, "seebeck_coefficient_with_scattering_by_density_of_states_microvolt_per_K": {"300 K": [-442, -248, -79, 38], "600 K": [-537, -340, -150, 12], "900 K": [-608, -410, -215, -34]}, "seebeck_coefficient_by_axis_microvolt_per_K": {"a": {"300 K": [-502, -306, -131, -16], "600 K": [-596, -399, -208, -46], "900 K": [-660, -462, -266, -84]}, "c": {"300 K": [-506, -310, -136, -39], "600 K": [-610, -412, -223, -76], "900 K": [-682, -484, -289, -117]}}, "conductivity_over_relaxation_time_1e18_per_ohm_m_s": {"300 K": [0.023, 0.23, 2.0, 9.7], "600 K": [0.016, 0.15, 1.4, 7.1], "900 K": [0.0085, 0.085, 0.79, 4.8]}, "conductivity_over_relaxation_time_by_axis_1e18_per_ohm_m_s": {"a": {"300 K": [0.021, 0.2, 1.8, 8.1], "600 K": [0.014, 0.14, 1.2, 5.8], "900 K": [0.0073, 0.072, 0.67, 3.9]}, "c": {"300 K": [0.027, 0.27, 2.4, 13], "600 K": [0.019, 0.19, 1.7, 9.7], "900 K": [0.011, 0.11, 1.0, 6.7]}}, "fermi_level_above_the_conduction_band_bottom_eV": {"300 K": [-0.09, -0.03, 0.06, 0.22], "600 K": [-0.25, -0.12, 0.0, 0.17], "900 K": [-0.45, -0.27, -0.09, 0.12]}, "conductivity_mass_in_electron_masses": {"300 K": [1.2, 1.2, 1.4, 2.9], "600 K": [1.8, 1.8, 2.0, 4.0], "900 K": [3.3, 3.3, 3.6, 5.8]}, "seebeck_mass_in_electron_masses": {"300 K": [1.1, 1.1, 1.1, 0.88], "600 K": [1.2, 1.2, 1.2, 1.0], "900 K": [1.3, 1.3, 1.3, 1.2]}, "highest_power_factor_over_relaxation_time_1e10_W_per_m_K2_s": {"300 K": 3.6, "600 K": 6.8, "900 K": 7.4}, "doping_at_that_power_factor_per_cm3": {"300 K": 8e+19, "600 K": 2e+20, "900 K": 3e+20}, "seebeck_coefficient_at_that_power_factor_microvolt_per_K": {"300 K": -148, "600 K": -174, "900 K": -190}, "gap_of_these_bands_eV": 8.8}, "structure": {"cell": {"a": 6.56, "c": 3.819}, "sites": [["K", "2c", "1/3", "2/3", 0], ["Th", "1b", 0, 0, 0.5], ["F", "3f", 0.2298, 0, 0], ["F", "3g", 0.6506, 0, 0.5]], "relaxed_in": "r²SCAN", "starting_structure": "a calculated one from the Materials Project"}, "ground_state": {"method": "r²SCAN", "program": "dft", "energy_above_hull_meV_per_atom": 0, "magnetic_order": "none"}, "notes_on_the_results": {"notes": ["The bands are r²SCAN's, corrected by a fit to HSE06's own levels at 46 k-points. Near the edges the fit misses a point that is left out of it by about 6 meV, on average.", "The bands have a gap of 8.80 eV, against a gap of 7.17 eV in r²SCAN with spin–orbit coupling. HSE06 places f bands only roughly, so these results would be unreliable if the narrow f bands of Th lay near a band edge, which this calculation doesn't tell.", "Within 0.3 eV of their bottom, the conduction bands have minima at Γ (one valley). Near the valence band's top the fit misses one of HSE06's own levels by 37 meV.", "The remaining notes are on the crystal's structure and ground state.", "Learned potentials relaxed some other structures of this formula and put them higher, and DFT didn't calculate them, so one may still be lower."]}, "run_times": {"this_property": ["r²SCAN+SOC single point with band energies, 2 runs (9 atoms, 96 k-points): 12 s (bands at 42 k-points) and 21 s (bands at 50 k-points) on 16 vCPUs (Intel Xeon).", "r²SCAN+SOC single point with band energies, 2 runs (9 atoms, 96 k-points): 22 s (bands at 9 k-points) and 24 s (bands at 8 k-points) on 4 vCPUs (Intel Xeon).", "Gaussian-process model of a hybrid's correction to the bands, 3 runs: 1 to 2 s each on 4 vCPUs (AMD EPYC), summing to 4 s.", "HSE06+SOC single point with band energies, 2 runs (9 atoms, 45 k-points, light settings): 2.8 min (bands at 16 k-points) and 3.1 min (bands at 21 k-points) on 16 vCPUs (Intel Xeon).", "BoltzTraP2, band interpolation and Boltzmann transport (9 atoms, 34 bands, 52 irreducible k-points): 13 s on 4 vCPUs (AMD EPYC).", "BoltzTraP2, band interpolation and search for valleys (9 atoms, 34 bands, 52 irreducible k-points): 4 s on 4 vCPUs (AMD EPYC).", "Together these used 1.8 vCPU-hours."]}}